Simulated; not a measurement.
{"material": "amorphous SiO₂/largely crystalline HfO₂ with an oxide layer of 50% Al and 50% Zr", "family": "dipole layers between amorphous silica and largely crystalline hafnia", "design": {"dopant": "Al", "codopant": "Zr", "share": 50}, "added_cations_1e14_per_cm2": {"Al": 3.63, "Zr": 3.63}, "method": "Learned potentials made this structure. NEP89 quenched the two films, and PET-MAD relaxed them, and then, with every mass set to 25 u, melted the middle of the stack at 5000 K, held it at 3200 K for 4.5 ps, cooled it to 1400 K in 9 ps and then to 100 K, and relaxed it. r²SCAN at 500 eV (PAW, Γ point, dipole correction) then relaxed it for up to 12 steps, towards 0.12 eV/Å. Atoms tagged 0 stayed where the potentials put them, and those tagged 2 moved as one body. The undoped stacks' and crystalline oxides' values were calculated beforehand in the DFT code, with the same PAW files. A threshold shift is the vacuum step of a blank, which is the same stack with a layer of HfO₂, less this stack's.", "check_against_measurements": "This method missed its check: for six elements, differences between mean shifts were 0.32 V off, where 0.25 was allowed and predicting no change gives 0.44. That supports a large change's direction, and not its size. The other quantities are unchecked. Measured with Al alone, in other stacks: +40 mV for each 10¹⁴/cm² (Suarez-Segovia et al., IEEE Electron Device Letters), and +0.12 V for 0.56 nm of its oxide (Zheng et al., IEEE Transactions on Electron Devices, 2022). No measured shift was compared for Zr.", "limits": "There is no silicon channel, gate metal or fixed charge, and the layer was put at the interface by hand. The potentials have no explicit long-range electrostatics. PET-MAD's energies favour large dipoles more than r²SCAN's do, so it probably exaggerates differences between layers. The slab's free faces can set its gap. The melt's height is fixed by an assumed volume for each oxide, which the added thickness mostly repeats.", "note": "This is one small glass. Its step scatters from glass to glass by 0.6 to 1.2 V, depending on the layer, so only the mean of many is a prediction. A state's shares are as the DFT code divides it among the atoms, and another division would give other shares.", "zero_of_the_shifts": "The blank only adds HfO₂ to HfO₂, which should shift nothing, yet its vacuum step lies 0.26 ± 0.05 V from that of the stack with no layer, for an unknown cause. So the zero of these shifts is unsure by about that much, and those from the blank were mostly more negative than the measured ones.", "threshold_shift_of_all_cells_V": {"mean": 0.092, "standard_error": 0.076, "cells": 128, "mean_from_the_stack_with_no_layer": 0.357}, "r2SCAN": {"vacuum_step_hafnia_less_silica_eV": -2.265, "slab_gap_eV": 3.537, "highest_filled_state_shares": {"O": 0.95, "Si": 0.02, "Hf": 0.0, "Zr": 0.02, "Al": 0.01}, "lowest_empty_state_shares": {"O": 0.39, "Si": 0.0, "Hf": 0.43, "Zr": 0.17, "Al": 0.0}, "threshold_shift_V": 0.975, "largest_force_left_eV_per_angstrom": 0.039, "dopants": {"Al": {"effective_coordination_number": 4.01, "oxygen_bond_angstrom": 1.781, "share_of_its_oxygens_on_Si": 0.21, "share_of_its_oxygens_on_Hf": 0.79}, "Zr": {"effective_coordination_number": 5.13, "oxygen_bond_angstrom": 2.073, "share_of_its_oxygens_on_Si": 0.35, "share_of_its_oxygens_on_Hf": 0.75}}, "Si_O_Si_bridges": 41, "oxygens_on_one_Si": 14, "O_O_bonds": 0}, "structure_from_the_learned_potentials": {"cell_angstrom": [10.5, 10.5, 29.0], "elements": "O O O Si O Si Si Si Si O O O Si O O Si O O Si O Si O O Si O Si O Si O Si O O O O O Si O O Si O Si O O O O O O Si O O O O O O O Si O Si Si Si Si O Si O O O O O Si O O O O Hf O Hf Hf O O O O O O O O O Hf Hf O O O Hf O Hf O O O O Hf O Hf O O O Hf O Hf Hf O O O O Hf Hf Hf O Hf Hf O Hf O O O Hf Hf Hf O O O Hf O Hf O O O O O O O O Hf O O O Zr O Al O O Zr O O Zr O Al O O O Al O O Al O Zr O O", "tags": "1010011110010111110000110000100011111101010100100001000111101011010101002212212212222111212111222221221121112122122111121111221212211121211112221111111111111111111111", "positions_angstrom": [[2.441, 4.861, 10.632], [8.64, 5.703, 7.644], [2.302, 9.779, 9.247], [5.654, 4.928, 6.834], [6.681, 10.021, 8.943], [5.347, 0.362, 8.699], [1.213, 4.252, 11.57], [5.614, 8.259, 13.511], [1.452, 4.733, 9.313], [6.353, 4.644, 8.28], [8.553, 8.902, 7.525], [1.302, 2.759, 12.144], [1.719, 0.686, 8.625], [8.849, 9.4, 12.537], [7.656, 4.905, 12.658], [9.558, 8.402, 11.437], [4.691, 0.793, 10.099], [0.629, 8.215, 11.644], [2.967, 1.622, 6.056], [2.766, 3.223, 5.744], [8.082, 9.222, 9.023], [2.188, 3.916, 8.113], [7.237, 7.876, 9.585], [0.637, 1.409, 11.527], [8.873, 7.211, 5.496], [7.969, 4.474, 8.49], [9.904, 9.843, 5.484], [2.728, 4.519, 6.698], [0.246, 4.102, 10.224], [0.227, 0.651, 6.026], [0.451, 7.987, 6.866], [4.494, 1.259, 5.562], [9.498, 1.388, 11.684], [9.32, 9.301, 10.038], [8.18, 4.686, 10.069], [3.502, 8.773, 8.778], [1.148, 1.399, 9.963], [7.469, 4.795, 15.446], [8.563, 2.838, 6.103], [4.107, 1.982, 13.136], [8.208, 5.837, 6.073], [6.91, 0.711, 11.967], [2.876, 1.287, 7.65], [4.472, 9.726, 7.893], [8.455, 3.114, 7.716], [5.592, 3.574, 5.968], [0.916, 5.219, 12.801], [9.53, 8.482, 6.312], [0.432, 0.506, 7.641], [6.58, 5.996, 6.026], [1.726, 0.815, 5.363], [3.511, 9.57, 12.219], [4.114, 5.325, 6.96], [0.811, 6.047, 8.652], [7.326, 1.817, 5.687], [8.37, 4.781, 14.072], [6.186, 6.164, 11.018], [5.916, 7.679, 10.511], [2.94, 7.473, 14.809], [1.43, 6.865, 7.4], [8.398, 0.482, 12.491], [1.761, 5.754, 6.249], [7.744, 5.718, 11.251], [8.816, 6.938, 11.455], [8.563, 4.352, 5.417], [4.242, 7.44, 13.88], [5.712, 1.647, 7.801], [4.478, 8.01, 9.846], [5.797, 2.002, 6.23], [6.751, 7.327, 14.159], [2.737, 7.598, 8.03], [9.898, 2.016, 5.722], [8.289, 3.028, 21.823], [9.763, 10.028, 23.208], [1.41, 9.588, 17.735], [9.764, 3.028, 23.208], [1.925, 8.277, 22.105], [4.112, 6.682, 18.523], [0.558, 4.776, 23.575], [3.038, 6.527, 21.82], [4.039, 3.788, 16.428], [5.759, 6.529, 21.626], [8.617, 1.279, 23.636], [3.366, 4.778, 23.634], [8.287, 6.531, 21.824], [2.262, 6.054, 15.129], [2.938, 4.809, 18.105], [1.744, 9.924, 15.77], [0.558, 8.278, 23.578], [5.735, 9.74, 14.206], [5.758, 10.028, 21.627], [3.02, 8.296, 18.282], [4.49, 4.469, 19.372], [0.363, 6.484, 19.419], [0.512, 3.027, 21.62], [5.807, 1.277, 23.583], [3.041, 3.028, 21.82], [8.618, 8.28, 23.637], [4.512, 3.026, 23.21], [4.317, 9.569, 18.917], [7.176, 1.279, 22.112], [3.365, 1.278, 23.633], [9.97, 3.967, 16.414], [1.84, 8.554, 14.168], [7.177, 4.779, 22.11], [9.75, 8.156, 19.574], [5.855, 6.456, 19.411], [0.468, 9.919, 19.516], [0.509, 10.026, 21.621], [7.064, 4.867, 19.936], [0.51, 6.528, 21.621], [8.619, 4.78, 23.635], [6.997, 0.199, 15.544], [7.174, 8.279, 22.113], [1.928, 4.776, 22.105], [1.301, 1.228, 19.935], [0.661, 4.936, 14.712], [3.386, 2.454, 14.87], [6.794, 10.37, 17.743], [4.509, 10.027, 23.211], [1.784, 8.271, 19.96], [0.158, 0.41, 15.447], [1.727, 3.28, 17.939], [8.626, 4.477, 17.743], [1.926, 1.278, 22.104], [9.763, 6.528, 23.208], [9.212, 10.34, 18.663], [5.807, 4.777, 23.58], [3.054, 0.782, 15.736], [4.51, 6.526, 23.21], [5.762, 3.027, 21.626], [5.923, 3.176, 19.605], [6.699, 6.87, 17.601], [1.662, 6.441, 17.912], [3.365, 8.278, 23.632], [1.775, 4.827, 19.982], [0.558, 1.279, 23.576], [5.63, 1.692, 15.594], [6.933, 8.138, 19.894], [6.908, 1.278, 19.833], [0.536, 3.088, 19.469], [3.037, 10.028, 21.82], [8.286, 10.029, 21.824], [5.806, 8.278, 23.585], [9.766, 2.111, 15.315], [5.904, 8.551, 11.924], [1.83, 9.21, 12.42], [9.36, 6.076, 14.522], [3.188, 8.291, 16.216], [8.161, 8.484, 18.308], [1.14, 0.28, 12.525], [6.78, 3.503, 17.744], [4.876, 0.467, 12.064], [1.474, 3.104, 14.889], [8.145, 1.185, 18.331], [8.285, 1.554, 16.56], [9.787, 4.828, 19.383], [9.446, 3.578, 13.926], [5.408, 2.78, 16.9], [9.145, 6.559, 17.552], [8.074, 8.881, 16.177], [5.528, 0.279, 18.916], [8.335, 0.926, 14.115], [7.791, 6.923, 15.745], [9.191, 2.581, 18.744], [4.88, 1.867, 18.384]]}, "structure_after_r2SCAN": {"cell_angstrom": [10.5, 10.5, 29.0], "elements": "O O O Si O Si Si Si Si O O O Si O O Si O O Si O Si O O Si O Si O Si O Si O O O O O Si O O Si O Si O O O O O O Si O O O O O O O Si O Si Si Si Si O Si O O O O O Si O O O O Hf O Hf Hf O O O O O O O O O Hf Hf O O O Hf O Hf O O O O Hf O Hf O O O Hf O Hf Hf O O O O Hf Hf Hf O Hf Hf O Hf O O O Hf Hf Hf O O O Hf O Hf O O O O O O O O Hf O O O Zr O Al O O Zr O O Zr O Al O O O Al O O Al O Zr O O", "tags": "1010011110010111110000110000100011111101010100100001000111101011010101002212212212222111212111222221221121112122122111121111221212211121211112221111111111111111111111", "positions_angstrom": [[2.592, 4.876, 10.557], [8.64, 5.703, 7.644], [2.317, 9.782, 9.265], [5.654, 4.928, 6.834], [6.681, 10.021, 8.943], [5.35, 0.362, 8.691], [1.444, 4.256, 11.576], [5.893, 8.258, 13.495], [1.501, 4.759, 9.317], [6.353, 4.644, 8.28], [8.553, 8.902, 7.525], [1.537, 2.751, 12.128], [1.719, 0.686, 8.625], [9.022, 9.415, 12.53], [7.886, 4.914, 12.645], [9.678, 8.424, 11.393], [4.733, 0.804, 10.106], [0.756, 8.245, 11.581], [2.967, 1.622, 6.056], [2.766, 3.223, 5.744], [8.082, 9.222, 9.023], [2.188, 3.916, 8.113], [7.264, 7.857, 9.557], [0.793, 1.434, 11.525], [8.873, 7.211, 5.496], [7.969, 4.474, 8.49], [9.904, 9.843, 5.484], [2.728, 4.519, 6.698], [0.356, 4.156, 10.327], [0.227, 0.651, 6.026], [0.451, 7.987, 6.866], [4.494, 1.259, 5.562], [9.662, 1.436, 11.684], [9.336, 9.323, 10.021], [8.233, 4.689, 10.057], [3.512, 8.76, 8.795], [1.216, 1.445, 9.948], [7.794, 4.819, 15.403], [8.563, 2.838, 6.103], [4.375, 2.017, 13.112], [8.208, 5.837, 6.073], [7.092, 0.722, 11.947], [2.876, 1.287, 7.65], [4.474, 9.716, 7.907], [8.455, 3.114, 7.716], [5.592, 3.574, 5.968], [1.268, 5.222, 12.832], [9.53, 8.482, 6.312], [0.432, 0.506, 7.641], [6.58, 5.996, 6.026], [1.726, 0.815, 5.363], [3.656, 9.611, 12.238], [4.114, 5.325, 6.96], [0.811, 6.047, 8.652], [7.326, 1.817, 5.687], [8.672, 4.78, 14.015], [6.288, 6.184, 11.086], [5.97, 7.672, 10.512], [3.23, 7.465, 14.756], [1.43, 6.865, 7.4], [8.582, 0.499, 12.466], [1.761, 5.754, 6.249], [7.862, 5.738, 11.24], [8.932, 6.965, 11.408], [8.563, 4.352, 5.417], [4.528, 7.414, 13.826], [5.712, 1.647, 7.801], [4.512, 8.003, 9.871], [5.797, 2.002, 6.23], [7.056, 7.329, 14.103], [2.737, 7.598, 8.03], [9.898, 2.016, 5.722], [8.716, 3.052, 21.746], [10.19, 10.05, 23.131], [1.816, 9.615, 17.665], [10.192, 3.051, 23.131], [2.353, 8.3, 22.028], [4.553, 6.713, 18.381], [0.986, 4.799, 23.498], [3.466, 6.55, 21.743], [4.423, 3.813, 16.406], [6.187, 6.552, 21.549], [9.045, 1.302, 23.559], [3.794, 4.801, 23.557], [8.714, 6.554, 21.747], [2.604, 6.038, 15.152], [3.35, 4.853, 18.035], [2.055, 9.926, 15.69], [0.985, 8.301, 23.501], [6.019, 9.716, 14.223], [6.186, 10.051, 21.55], [3.424, 8.317, 18.189], [4.896, 4.515, 19.322], [0.771, 6.518, 19.347], [0.94, 3.05, 21.543], [6.234, 1.3, 23.506], [3.468, 3.051, 21.742], [9.046, 8.303, 23.56], [4.94, 3.05, 23.133], [4.724, 9.572, 18.855], [7.603, 1.302, 22.035], [3.793, 1.302, 23.556], [10.276, 3.975, 16.363], [2.077, 8.494, 14.123], [7.605, 4.802, 22.033], [10.168, 8.193, 19.529], [6.26, 6.464, 19.334], [0.883, 9.951, 19.436], [0.937, 10.05, 21.544], [7.488, 4.876, 19.856], [0.938, 6.551, 21.544], [9.046, 4.803, 23.558], [7.308, 0.185, 15.518], [7.601, 8.302, 22.036], [2.355, 4.799, 22.028], [1.709, 1.262, 19.858], [0.985, 4.937, 14.728], [3.71, 2.49, 14.85], [7.191, 10.365, 17.716], [4.937, 10.05, 23.134], [2.211, 8.3, 19.887], [0.457, 0.409, 15.448], [2.1, 3.348, 17.847], [8.982, 4.536, 17.718], [2.354, 1.301, 22.027], [10.19, 6.551, 23.13], [9.63, 10.367, 18.591], [6.235, 4.8, 23.503], [3.358, 0.783, 15.632], [4.938, 6.549, 23.133], [6.189, 3.05, 21.549], [6.31, 3.199, 19.533], [7.16, 6.79, 17.56], [2.078, 6.485, 17.856], [3.792, 8.301, 23.555], [2.194, 4.853, 19.91], [0.985, 1.302, 23.498], [5.95, 1.68, 15.555], [7.35, 8.142, 19.817], [7.33, 1.302, 19.776], [0.934, 3.119, 19.384], [3.465, 10.051, 21.744], [8.714, 10.052, 21.747], [6.233, 8.301, 23.508], [10.072, 2.112, 15.244], [6.055, 8.594, 11.898], [1.98, 9.205, 12.376], [9.676, 6.079, 14.448], [3.541, 8.32, 16.125], [8.592, 8.493, 18.245], [1.277, 0.272, 12.502], [7.157, 3.521, 17.681], [5.056, 0.47, 12.037], [1.788, 3.109, 14.86], [8.549, 1.205, 18.271], [8.618, 1.559, 16.512], [10.201, 4.863, 19.321], [9.752, 3.588, 13.862], [5.788, 2.79, 16.84], [9.593, 6.615, 17.482], [8.419, 8.883, 16.125], [5.94, 0.28, 18.89], [8.592, 0.939, 14.086], [8.159, 6.938, 15.658], [9.58, 2.615, 18.68], [5.281, 1.869, 18.341]]}, "run_times": ["melt and quench of 2 cells with the learned potential PET-MAD, 64 runs (166 atoms): 2,160 to 4,729 s each on 4 vCPUs (Intel Xeon).", "r²SCAN relaxation, 128 runs (166 atoms): 83 to 837 s each on 16 vCPUs (AMD EPYC, Intel Xeon).", "HSE06 single point, 4 runs (166 atoms): 379 to 714 s each on 16 vCPUs (AMD EPYC, Intel Xeon)."]}